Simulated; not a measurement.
{"formula": "ScTaFe2", "space_group": "P4/mmm", "property": "a calculation that gave no result", "of": {"calculation": "magnetocrystalline anisotropy", "settings": {"functional": "r2SCAN", "self-consistent": false}}, "method": {"name": "magnetocrystalline anisotropy, for the crystal as relaxed in r²SCAN", "program": "dft"}, "notes": ["The remaining notes are on the crystal's structure and ground state.", "r²SCAN puts the magnetic metals Cr, Fe and Co too low in energy beside many of their compounds, so one that has been made can seem unstable, most of all where that element is among its competing phases."], "caution": "The crystal's structure or ground state is in some doubt; see the notes after the results.", "structure": {"cell": {"a": 4.339, "c": 3.045}, "sites": [["Sc", "1a", 0, 0, 0], ["Ta", "1c", 0.5, 0.5, 0], ["Fe", "2e", 0, 0.5, 0.5]], "relaxed_in": "r²SCAN", "starting_structure": "a calculated one from the Alexandria database"}, "ground_state": {"method": "r²SCAN", "program": "dft", "energy_above_hull_meV_per_atom": 140, "magnetic_order": "antiferromagnetic"}, "notes_on_the_results": {"notes": ["The anisotropy is not settled, since spin–orbit coupling cants the spins or mixes the levels too strongly for second variation to hold. Second variation gives K = 229627.94 MJ/m³, which isn't given as a value. Spin–orbit coupling is added to the collinear state by second variation. In r²SCAN the spin moments within atomic spheres are Fe ±0.82 μB. The finest k-mesh has 2,592 points, with 73 empty bands and a smearing of 0.1 eV.", "The remaining notes are on the crystal's structure and ground state.", "Another structure of this formula, one from Alexandria in space group P4/mmm too but with its atoms arranged differently, lies 38 meV per atom below the crystal.", "DFT often gives a metal weak moments that the real one lacks, so this one's may not be real.", "In its magnetic order, a distortion strains the crystal by up to 0.4%, which is averaged out in the structure that is given."]}, "run_times": {"this_calculation": ["r²SCAN single point with force-theorem magnetic anisotropy (8 atoms, 324 k-points, spin-polarised): 15 min on 4 vCPUs (Intel Xeon).", "r²SCAN single point with force-theorem magnetic anisotropy (8 atoms, 324 k-points, 2,592-point k-mesh for the non-self-consistent bands, spin-polarised): 1.8 min on 16 vCPUs (AMD EPYC).", "pymatgen, Ewald sums of magnetic dipoles: 1 s on 4 vCPUs (AMD EPYC).", "Together these used 89 vCPU-minutes."]}}